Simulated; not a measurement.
{"formula": "Ti3Co", "space_group": "Cmcm", "property": "relaxed structure and formation energy", "method": {"name": "r²SCAN", "program": "dft", "known_error": "On magnetic metals in our tests, it missed measured formation enthalpies by 0.08 eV per atom and volumes by 2% on average. Its competing phases and elements may have used any of our builds. Put on one zero, their energies agreed within 0.13 meV per atom in nine of ten, but about one magnetic run in fifty ended in another state."}, "notes": ["A learned potential took the relaxation's first steps, and DFT finished it. No distortion of lower symmetry was looked for, except any that an order of spins or orbitals brings, so the crystal may be unstable against one.", "The hull is built from a list of measured and predicted phases of these elements, in the same method. Most of those were relaxed by a learned potential and then loosely by DFT, which in a few left the potential's cell as it was.", "In our tests the cohesive energies of 22 transition metals missed by 0.4 eV per atom on average, and a compound carries its elements' errors in proportion.", "The states at the Fermi level are averaged over about 0.1 eV.", "A label such as Ti1 counts that element's sites, in the structure's order.", "The formation energy is relative to ω-Ti (lower in r²SCAN than its usual form) and ferromagnetic fcc Co (lower in r²SCAN than its usual form).", "r²SCAN puts the magnetic metals Cr, Fe and Co too low in energy beside many of their compounds, so one that has been made can seem unstable, most of all where that element is among its competing phases. In our tests, the formation energies of CoSb, Co₂P, Zr₂Co, HfCo₂, FeGe, FeSi and Cr₃Si lay about 0.1 to 0.2 eV per atom above measured ones, but those of Pt's alloys with Cr or Fe (CrPt₃, FePt, FePt₃ and Fe₃Pt) lay about as far below.", "r²SCAN can give a metal moments that are too large, or that the real one lacks, and can choose the wrong order."], "caution": "Some of these results are doubtful; see the notes after them.", "values": {"formation_energy_eV_per_atom": -0.138, "energy_above_hull_meV_per_atom": 66, "cohesive_energy_eV_per_atom": 4.83, "band_gap_eV": 0.0, "states_at_fermi_level_per_eV_per_atom": 0.86, "unenhanced_sommerfeld_coefficient_mJ_per_K2_per_mol_of_atoms": 2.04, "density_g_per_cm3": 5.48, "volume_Å3_per_atom": 15.35, "magnetic_order": "antiferromagnetic", "kind_of_order_is_decided_in_this_method": false, "net_moment_μB_per_formula_unit": 0.0, "dimensions_of_bonding": 3, "is_polar": false, "nearest_neighbours_Å": {"Ti–Co": 2.42}, "neighbours": {"Ti1": "3 Co (2 at 2.45 and 1 at 3.03 Å, the nearest two 73° apart) and 10 Ti (2 at 2.90, 4 at 3.00 and 4 at 3.02 Å)", "Ti2": "3 Co (2 at 2.42 and 1 at 2.92 Å, the nearest two 74° apart) and 9 Ti at 2.76 to 3.02 Å", "Co": "9 Ti (6 at 2.42 to 2.45 and 3 at 2.92 to 3.03 Å) and 2 Co at 2.90 Å"}, "lowest_mixture_of_other_formulas": [{"formula": "TiCo", "space_group": "Pm-3m", "share_of_atoms": 0.5, "formation_energy_eV_per_atom": -0.408, "structure_is_from": "the Materials Project"}, {"formula": "Ti", "share_of_atoms": 0.5}], "energy_above_that_mixture_meV_per_atom": 66}, "measured": ["Measured on Ti3Co (phase not stated): band gap 0 eV (a metal, no gap)."], "structure": {"cell": {"a": 2.901, "b": 9.992, "c": 8.476}, "sites": [["Ti", "4c", 0, 0.0745, 0.25], ["Ti", "8f", 0, 0.3693, 0.0522], ["Co", "4c", 0, 0.7718, 0.25]], "relaxed_in": "r²SCAN", "before_relaxation": {"source": "a calculated one from the Alexandria database", "space_group": "Cmcm", "cell": {"a": 2.917, "b": 10.028, "c": 8.415}, "sites": [["Ti", "4c", 0, 0.0726, 0.25], ["Ti", "8f", 0, 0.3688, 0.0508], ["Co", "4c", 0, 0.772, 0.25]]}}, "notes_on_the_results": {"notes": ["Another structure of this formula, one built by analogy with a form of Ti₃Ir, in space group Pm-3n, lies 72 meV per atom above the crystal.", "The relaxed crystal is itself among the listed phases, one built by analogy.", "The magnetic order is undecided, since the lowest states are too close to rank with confidence."]}, "run_times": {"relaxation_and_ground_state": ["The learned potential PET-OMat, first guess at the structure, which DFT may not use (8 atoms): 9 s on 4 vCPUs (AMD EPYC).", "r²SCAN single point, 6 runs (8 atoms): from 12 s (432 k-points, light settings) to 57 s (432 k-points, spin-polarised, light settings) on 4 vCPUs (AMD EPYC), summing to 3.2 min.", "r²SCAN single point, 8 runs (spin-polarised): from 12 s (8 atoms, 576 k-points, light settings) to 37 s (16 atoms, 400 k-points) on 16 vCPUs (AMD EPYC), summing to 2.8 min.", "r²SCAN relaxation, 2 runs (spin-polarised): 22 s (8 atoms, 324 k-points, 7 steps) and 25 s (16 atoms, 162 k-points, 6 steps) on 16 vCPUs.", "r²SCAN single point, 6 runs (spin-polarised, light settings): from 63 s (16 atoms, 240 k-points) to 16 min (32 atoms, 160 k-points) on 16 vCPUs (AMD EPYC), summing to 32 min.", "r²SCAN single point with band energies (16 atoms, 400 k-points, bands at 179 k-points, spin-polarised): 48 s on 16 vCPUs (AMD EPYC).", "Together these used 10 vCPU-hours."]}}